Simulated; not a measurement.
{"fragment": "CH2C(O)CHC(C)O", "formula": "C5H3O2", "face": "Ru(0001)", "about": "Part of a network of reactions for the thermal atomic layer deposition of Ru on itself. The slab was cut from the crystal at rev-vdW-DF2's lattice (a = 2.711, c = 4.276 Å), and is 6.4 Å thick, with its lowest 50% of atoms held. In rev-vdW-DF2's tests of this slab with Cl, CO and an adatom, a finer k-mesh than the energies' moved an energy of adsorption by up to 0.01 eV (0.5%), a wider cell (where the site was the same) by 0.01 eV (0.6%), and more held layers by 0.07 eV (3.3%), where the percentages are of those energies' mean size.", "method": "Plane-wave PAW DFT. rev-vdW-DF2 made the structures and vibrations, from starts that learned potentials proposed, and r²SCAN+rVV10, optB88-vdW and RPBE are single points on those structures. optB88-vdW is close kin to rev-vdW-DF2, so their agreement shows little, and RPBE has no dispersion, so it binds large fragments too weakly. A star marks what is adsorbed. Each fragment is alone in its cell on a clean face, where a film that grows is crowded and rough. Energies are electronic, with no zero-point energy unless they say so. The slab is Ru64, with its lowest 32 atoms held, in a cell of 1.02 nm² by 22.5 Å, with a dipole correction. Its k-mesh is 2×2 shifted for structures and 3×3 shifted for energies, which are extrapolated from a Gaussian smearing of 0.2 eV. Each energy had a search for lower electronic states. rev-vdW-DF2's also tested for a magnet, and the other methods have spin only where it found one. Free molecules and solids were relaxed in rev-vdW-DF2 too, in cells and meshes of their own, and each method has one cutoff for them and the slab. Atoms count as bonded within 1.22 times the sum of their covalent radii plus 0.1 Å, and hollows of different stacking aren't told apart. Wavenumbers are with the slab held still, so by the reduced mass the stretch of a bond to one of its atoms is too low, by up to about half where that atom is much the lighter.", "search": "The learned potential PET-MAD relaxed 64 starts, which were made by docking it at random sites. It then tried 32 changes to the lowest. Another learned potential relaxed 96 more starts. DFT relaxed 5 of the proposed structures.", "known_errors": ["Against 9 binding energies of H, O and small molecules on Ru, Rh and Ir, derived from measurements, the mean absolute error was 0.33 eV (29% of the mean size) in rev-vdW-DF2, 0.49 (43%) in r²SCAN+rVV10, 0.33 (29%) in optB88-vdW and 0.29 (25%) in RPBE. In rev-vdW-DF2, all of them were too strong. RPBE's error is mostly that of NH₃ and two alkanes, which it binds too weakly or not at all. In rev-vdW-DF2, 7 differences between them of over 0.2 eV (0.61 on average) were 25% off, and 100% had the right sign. So rev-vdW-DF2 missed our pass mark (0.2 eV and 25%, with differences under 50% off and 85% right in sign). Trends between faces are barely tested. No measured case had a halogen, a precursor or a large ligand, or was on Mo or a compound.", "A random 75 early fragments were searched again, about three times as hard and from another seed. In rev-vdW-DF2 that found a state over 0.1 eV lower (3% of a mean formation energy) in 6 of them, by at most 0.8 eV. The larger ones among them had had about 50 to 65 starts on PET-MAD, where later ones have 112."], "first_starts_that_became_something_else_on_PET-MAD": {"cyclo[C(O)CCH2C(O)CH]*": 1, "cyclo[C(CH2)CHC(O)CO]*": 1, "CH2C(O)CHCCO*": 1}, "formation_energy_eV": {"reaction": "5 CH4(g) + 2 H2O(g) → CH2C(O)CHC(C)O* + 10.5 H2(g)", "rev-vdW-DF2": 5.11, "r²SCAN+rVV10": 5.58, "optB88-vdW": 5.13, "RPBE": 7.66, "range": "2.55 eV, 43% of their mean size (0.47 eV without RPBE)", "signs": "agree"}, "in_rev-vdW-DF2": {"bonded": "C to 3 Ru; C to 1 Ru (×3); O to 1 Ru (×2)", "bonds_to_the_slab_Å": {"C1–Ru(s)": [1.98, 2.03, 2.12], "C2–Ru(s)": [2.18], "O3–Ru(s)": [2.13], "C4–Ru(s)": [2.23], "C7–Ru(s)": [2.21], "O10–Ru(s)": [2.08]}, "own_bonds_Å": {"C1–C2": 1.47, "C2–O3": 1.32, "C2–C4": 1.44, "C4–C6": 1.46, "C6–C7": 1.43, "C6–O10": 1.32}, "bader_charge_e": -1.43, "bader_charges_e": {"C1": -0.52, "C2": 0.64, "O3": -1.03, "C4": -0.11, "C6": 0.62, "C7": -0.16, "O10": -1.05}, "work_function_eV": {"clean": 5.3, "with_it": 5.15}, "d_band_centre_of_the_bonded_atoms_when_clean_eV": -1.46, "largest_move_of_a_slab_atom_Å": 0.16, "wavenumbers_cm-1": "106 149 202 263 313 328 344 358 417 450 490 612 619 643 673 720 808 855 909 950 991 1069 1217 1263 1289 1370 1403 2999 3057 3100", "poses_and_their_eV_above_it_on_the_structures_mesh": [["C to 3 Ru; C to 1 Ru (×3); O to 1 Ru (×2)", 0.0], ["C to 3 Ru; C to 1 Ru (×3); O to 1 Ru (×2)", 0.12], ["C to 3 Ru; C to 1 Ru (×2); O to 1 Ru", 0.14], ["C to 3 Ru; C to 1 Ru (×3); O to 1 Ru (×2); C to 2 Ru", 0.29], ["C to 3 Ru; C to 1 Ru (×3); O to 1 Ru", 0.38]], "structure_Å": "C1 0.00 0.00 1.25; C2 1.27 -0.08 2.00; O3 2.08 0.96 2.08; C4 1.68 -1.44 2.21; H5 0.93 -2.17 2.52; C6 3.05 -1.95 2.17; C7 4.23 -1.13 2.23; H8 4.11 -0.14 2.66; H9 5.13 -1.68 2.53; O10 3.14 -3.26 2.05; Ru(s) 1.40 -1.03 0.04; Ru(s) -0.02 1.54 0.01; Ru(s) -1.38 -0.98 0.12; Ru(s) 2.70 1.38 0.09; Ru(s) 4.14 -0.97 0.03; Ru(s) 2.75 -3.35 0.01"}, "run_times": ["a search for a fragment's poses with the learned potential PET-MAD (74 atoms): 269 s on 16 vCPUs (AMD EPYC).", "relaxations with a learned potential, and not DFT (74 atoms): 19 s on one shared H100.", "rev-vdW-DF2 relaxation of a slab, 6 runs (64 to 74 atoms): 29 to 119 s each on 16 vCPUs (AMD EPYC).", "rev-vdW-DF2 single point on a slab, with a search for lower electronic states, 3 runs (64 to 74 atoms): 16 to 334 s each on 16 vCPUs (AMD EPYC).", "r²SCAN+rVV10 single point on a slab, with a search for lower electronic states, 2 runs (64 to 74 atoms): 130 to 215 s each on 16 vCPUs (AMD EPYC).", "optB88-vdW single point on a slab, with a search for lower electronic states, 2 runs (64 to 74 atoms): 32 to 71 s each on 16 vCPUs (AMD EPYC).", "RPBE single point on a slab, with a search for lower electronic states, 2 runs (64 to 74 atoms): 24 to 45 s each on 16 vCPUs (AMD EPYC).", "rev-vdW-DF2 force constants of an adsorbate by finite differences in the DFT code, 2 runs (74 atoms): 441 to 492 s each on 16 vCPUs (AMD EPYC)."]}